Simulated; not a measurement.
{"formula": "Zr2NiSi", "space_group": "P2_1/m", "property": "Bader charges", "method": {"name": "r²SCAN, with Bader's analysis of the density", "program": "our DFT code", "known_error": "In our tests on over 100 crystals, our DFT code's and VASP's mean charges of an element differed by 0.01 e in the median, and by about 0.3 e at most, in perchlorates, where our DFT code's match a calculation with all the electrons."}, "notes": ["A Bader charge is not an oxidation state: in a salt it's usually smaller, and in an alloy it also counts how the atoms share the space.", "Our own script averages the atoms' charges, and gives any maximum of the density on a bond between two like atoms of a non-metal or metalloid to those atoms.", "Electrons between the atoms, as in an electride, count as an atom's unless the density has a maximum there."], "values": {"mean_charges_e": {"Zr": 1.47, "Ni": -1.52, "Si": -1.42}, "mean_basin_volumes_Å3": {"Zr": 15.1, "Ni": 18.6, "Si": 21.1}}, "structure": {"cell": {"a": 5.374, "b": 3.695, "c": 7.537, "beta": 110.97}, "sites": [["Zr", "2e", 0.2109, 0.25, 0.4368], ["Zr", "2e", 0.2132, 0.25, 0.9178], ["Ni", "2e", 0.6429, 0.25, 0.2928], ["Si", "2e", 0.6504, 0.25, 0.7893]], "relaxed_in": "r²SCAN", "starting_structure": "a calculated one from the Alexandria database"}, "ground_state": {"method": "r²SCAN", "program": "our DFT code", "energy_above_hull_meV_per_atom": 47, "magnetic_order": "none"}, "run_times": {"this_property": ["Our DFT code, r²SCAN single point with Bader charges (8 atoms, 630 k-points): 14 s on 16 vCPUs (AMD EPYC)."]}}